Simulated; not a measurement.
{"formula": "RbUO3I", "space_group": "P2_1/m", "property": "orbital make-up of the electronic states", "method": {"name": "r²SCAN+rVV10, with Löwdin's projections of the states", "program": "our DFT code", "known_error": "In our tests on 61 crystals, our DFT code and VASP agreed within 0.05 eV on a centre and 1 point on a share nine times in ten, but another choice of orbitals often changes a share by 10 to 60% of itself, and typically moves a centre by 0.1 eV, or by 0.3 for an early metal's d and 0.7 for a metal's p."}, "notes": ["Our DFT code projects the states on free atoms' orbitals, made orthogonal by Löwdin's method, and our own script averages over energy, so counts and shares are approximate.", "A shell's centre is the mean energy of the middle 80% of its filled states, over all its element's atoms, and its marks are the means around their 10% and 90% points. Its count includes its share of the bonds, so a formally empty shell has one too.", "What a shell has below the lowest energy that is counted, as in the 2s bands of N, O and F, is left out, so its count can be short.", "Energies are from the valence-band top, and states are counted down to −12 eV, or −17 for Rb 4p. A shell may have gaps between its marks, so its centre is a mean and needn't be a level. Weight in a distant band can pull a mark far out, and the centre too.", "In reality the 5f states of U are much changed by spin–orbit coupling and by correlation, which are left out, so their figures are only a rough guide.", "The shares of the highest filled and the lowest empty state are means over any states that are degenerate with them. Those within 0.3 eV can differ, since a flatter band nearby can outweigh that state.", "The rest of the states lies in shells that aren't named, such as most elements' outer s, or in no orbital, as between the atoms. Most metals' empty p shells aren't projected on, so their neighbours' counts and shares take in part of that weight.", "The d shell of U is wide enough to take in part of the neighbours' states, so its weight in the filled states can be too high.", "These states are calculated without spin–orbit coupling, which would split I 5p and Rb 4p.", "The remaining notes are on the crystal's structure and ground state.", "Where empty 5f levels set the gap, that in r²SCAN+rVV10 can be far narrower than a hybrid functional's, and we haven't tested it against measurement.", "With spin–orbit coupling a gap in r²SCAN+rVV10 is usually too narrow, so it needn't be nearer the real one than the gap without."], "values": {"filled_shells": {"Rb 4p": {"electrons_per_atom": 6.0, "centre_eV": -9.47, "lower_mark_eV": -9.6, "upper_mark_eV": -9.4}, "U 6d": {"electrons_per_atom": 1.8, "centre_eV": -3.91, "lower_mark_eV": -6.1, "upper_mark_eV": -2.2}, "U 5f": {"electrons_per_atom": 2.6, "centre_eV": -2.48, "lower_mark_eV": -3.8, "upper_mark_eV": -1.0}, "O 2p": {"electrons_per_atom": 4.4, "centre_eV": -3.16, "lower_mark_eV": -4.5, "upper_mark_eV": -1.4}, "I 5p": {"electrons_per_atom": 5.3, "centre_eV": -1.06, "lower_mark_eV": -2.1, "upper_mark_eV": -0.3}}, "shares_within_0.3_eV_of_the_valence_band_top_percent": {"I 5p": 87, "O 2p": 7, "U 5f": 3, "U 6d": 1, "the rest": 2}, "shares_within_0.3_eV_of_the_conduction_band_bottom_percent": {"U 5f": 96, "I 5p": 2, "O 2p": 1, "U 6d": 1}, "shares_of_the_highest_filled_state_percent": {"I 5p": 92, "O 2p": 6, "U 6d": 1, "the rest": 1}, "shares_of_the_lowest_empty_state_percent": {"U 5f": 100}}, "structure": {"cell": {"a": 7.263, "b": 4.215, "c": 9.331, "beta": 102.5}, "sites": [["Rb", "2e", 0.1204, 0.25, 0.219], ["U", "2e", 0.4026, 0.25, 0.841], ["O", "2e", 0.1668, 0.25, 0.8816], ["O", "2e", 0.545, 0.25, 0.0807], ["O", "2e", 0.6316, 0.25, 0.793], ["I", "2e", 0.7401, 0.25, 0.4294]], "relaxed_in": "r²SCAN+rVV10", "starting_structure": "a calculated one, made by putting other elements into a structure from the Materials Project or the Crystallography Open Database and relaxing it with the learned potential PET-OMat"}, "ground_state": {"method": "r²SCAN+rVV10", "program": "our DFT code", "energy_above_hull_meV_per_atom": 0, "magnetic_order": "none"}, "notes_on_the_results": {"notes": ["The highest energy at which Rb 4p holds most of the states is −9.30 eV, and the next band begins 4.35 eV above that."]}, "run_times": {"this_property": ["Our DFT code, r²SCAN+rVV10 single point with density of states (12 atoms, 72 k-points, 624-point k-mesh for the density of states): 52 s on 16 vCPUs (Intel Xeon)."]}}